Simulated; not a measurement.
{"formula": "PdAlCr4S8", "space_group": "I-4m2", "property": "lattice thermal conductivity", "of": {"temperature_K": 300}, "method": {"name": "the phonons' Boltzmann equation with three-phonon, four-phonon and isotope scattering but none by spins, and wave-like tunnelling between branches, on forces from r²SCAN", "program": "The DFT code, phono3py 4.13 and FourPhonon 1.3, with our own scripts for the force constants", "known_error": "In our test of r²SCAN near 300 K on 44 crystals that are bonded in three dimensions, it lay typically 13% above single crystals' measured values and 50% above polycrystals', and one in ten was off by a factor of 2. None of those was a metal or a magnet, or held hydrogen."}, "notes": ["The crystal is taken as perfectly ordered, and any mixing of its elements on one kind of site, as in a solid solution, would usually lower the conductivity, and greatly if their masses differ widely.", "The conductivity is a mean over directions, for the perfect lattice as it is at 0 K, whether or not that survives to this temperature.", "The force constants were fitted to the forces in 50 randomly displaced supercells, with Born charges found by perturbation theory with PBEsol+U, on the crystal as relaxed in that, with a U of 2.8 eV on Cr and 3.5 eV on Pd.", "The forces are those of the antiferromagnetic state that was calculated, at 0 K. Heat that the spins carry is left out, and so is their scattering of phonons. That scattering would lower the lattice's part, above all where the spins are disordered. In our test at 300 K, MnF₂, MnO and MnTe, and NiO and Fe₂O₃ with a U, came out at 0.7 to 1.4 times their measured conductivities, but Cr₂O₃ at 3.4 times.", "The strongest bonds set the cubic forces' share, which says little of a loosely held atom.", "The carriers' medians are weighted by the heat that each mode carries, and that of the free path needn't be the product of the other two. These medians follow whichever modes still carry the heat, so more scattering can raise them.", "Branches are counted from the lowest at each wavevector.", "The phonons' mesh has 490 wavevectors, and a listed mode's share of the heat is that of all its equivalent wavevectors together. The modes nearest Γ also stand for the longer waves that the mesh misses, so their shares, and those of the lowest frequencies, depend on the mesh.", "Tunnelling between branches is in the conductivity, and is left out of the shares of the heat and of the medians.", "The heat capacity and the diffusivity too are the vibrations' alone.", "Wavevectors q are in the reciprocal axes of the conventional cell.", "The remaining notes are on the crystal's structure and ground state.", "r²SCAN can choose the wrong magnetic order, or give one to a crystal that really has none."], "caution": "The crystal's structure or ground state is in some doubt; see the notes after the results.", "structure": {"cell": {"a": 7.176, "c": 9.675}, "sites": [["Pd", "2a", 0, 0, 0], ["Al", "2c", 0, 0.5, 0.25], ["Cr", "8i", 0.2609, 0, 0.3715], ["S", "8i", 0.2303, 0, 0.6222], ["S", "8i", 0.2793, 0, 0.1245]], "relaxed_in": "r²SCAN", "starting_structure": "a guess, made by putting other elements into another crystal's structure, and relaxing or resizing it with learned potentials"}, "values": {"conductivity_W_per_m_K": 9.1, "conductivity_by_axis_W_per_m_K": {"a": 9.2, "b": 9.2, "c": 9.0}, "isotopically_pure_conductivity_W_per_m_K": 9.3, "conductivity_in_100_nm_grains_W_per_m_K": 4.4, "conductivity_by_axis_within_one_100_nm_grain_W_per_m_K": {"a": 4.7, "b": 4.7, "c": 4.0}, "frequency_below_which_heat_is_carried_in_100_nm_grains_cm-1": {"50%": 77, "90%": 206}, "percent_of_heat_by_the_lowest_three_branches_in_100_nm_grains": 62, "lattice_thermal_diffusivity_mm2_per_s": 4.5, "isochoric_heat_capacity_MJ_per_m3_K": 2.03, "heat_carriers": {"median_free_path_nm": 120, "median_speed_km_per_s": 3.0, "median_lifetime_ps": 29, "percent_of_heat_capacity_that_carries_half_the_heat": 0.52}, "frequency_below_which_heat_is_carried_cm-1": {"50%": 53, "90%": 147}, "percent_of_heat_by_frequency_cm-1": {"0 to 25": 17, "25 to 50": 33, "50 to 75": 20, "75 to 100": 12, "100 to 125": 3, "125 to 150": 5, "150 to 175": 2, "175 to 200": 2, "200 to 225": 2, "over 225": 4}, "percent_of_heat_by_branch": {"1": 22, "2": 39, "3": 19, "4": 4, "5": 1, "6": 2, "7 to 42": 13}, "modes_that_carry_the_most_heat": [{"branch": 1, "at": "q = (1/7, 0, 0)", "equivalent_wavevectors": 4, "frequency_cm-1": 21, "speed_km_per_s": 3.1, "lifetime_ps": 250, "percent_of_heat": 6.7}, {"branch": 2, "at": "q = (1/7, 0, 1/5)", "equivalent_wavevectors": 8, "frequency_cm-1": 31, "speed_km_per_s": 3.1, "lifetime_ps": 110, "percent_of_heat": 4.8}, {"branch": 3, "at": "q = (1/7, 0, 0)", "equivalent_wavevectors": 4, "frequency_cm-1": 41, "speed_km_per_s": 5.9, "lifetime_ps": 47, "percent_of_heat": 4.4}, {"branch": 2, "at": "q = (1/7, 0, 0)", "equivalent_wavevectors": 4, "frequency_cm-1": 22, "speed_km_per_s": 3.3, "lifetime_ps": 120, "percent_of_heat": 3.5}, {"branch": 3, "at": "q = (1/7, 0, 1/5)", "equivalent_wavevectors": 8, "frequency_cm-1": 56, "speed_km_per_s": 5.3, "lifetime_ps": 25, "percent_of_heat": 3.4}, {"branch": 1, "at": "q = (0, 0, 1/5)", "equivalent_wavevectors": 2, "frequency_cm-1": 22, "speed_km_per_s": 3.1, "lifetime_ps": 240, "percent_of_heat": 3.4}, {"branch": 2, "at": "q = (0, 0, 1/5)", "equivalent_wavevectors": 2, "frequency_cm-1": 22, "speed_km_per_s": 3.1, "lifetime_ps": 240, "percent_of_heat": 3.4}, {"branch": 3, "at": "q = (0, 0, 1/5)", "equivalent_wavevectors": 2, "frequency_cm-1": 38, "speed_km_per_s": 5.3, "lifetime_ps": 79, "percent_of_heat": 3.2}], "heat_capacity_weighted_anharmonic_linewidth_percent_of_frequency": 0.65, "cubic_forces_at_classical_thermal_displacements_percent_of_harmonic": 17, "four_phonon_percent_of_heat_carrying_phonons_scattering": 4, "tunnelling_percent_of_conductivity": 2}, "ground_state": {"method": "r²SCAN", "program": "dft", "energy_above_hull_meV_per_atom": 15, "magnetic_order": "antiferromagnetic"}, "notes_on_the_results": {"notes": ["The conductivity would be 5% higher without four-phonon scattering, and unchanged in the relaxation-time approximation.", "Our own correction for the longest sound waves, which phono3py's mesh samples poorly, gives 18% of the conductivity.", "The grains' walls are taken to scatter every phonon. The conductivity in grains includes 0.15 W/(m K) of tunnelling, which was calculated again with the walls' scattering added to the modes' widths. The values by axis within one grain include tunnelling.", "By the fitted force constants, the lowest optical mode at Γ is 83 cm⁻¹, moving the atoms mostly along c, with 76% of its kinetic energy on Pd and 15% on S; and the lowest mode of the waves that double the cell, at q = (1/2, 1/2, 0), is 53 cm⁻¹, with 76% of its kinetic energy on Pd, 12% on S and 10% on Cr. A mode can be low because its atoms are heavy, so these shares needn't show which atom is held most loosely.", "A separate calculation of its harmonic spectrum, by frozen waves, found no imaginary mode at its own wavevectors.", "The remaining notes are on the crystal's structure and ground state.", "The crystal's relaxation began in space group F-43m with 14 atoms in the primitive cell, and didn't keep that symmetry.", "Against the structure on which the magnetic orders were first compared, the lowest one's relaxation strains the crystal by up to 3.4% and shifts atoms by up to 0.13 Å.", "Without a U, the gap in r²SCAN of a compound with moments on an open d shell can be several times too narrow."]}, "run_times": {"this_property": ["Drawing of randomly displaced supercells: 3 s on 4 vCPUs (Intel Xeon).", "r²SCAN single point, 54 runs (spin-polarised): from 60 s (84 atoms, 12 k-points) to 5.8 min (140 atoms, 20 k-points) on 16 vCPUs, summing to 2.3 h.", "PBEsol+U single point, 6 runs (28 atoms, 36 k-points, spin-polarised): 22 to 48 s each on 4 vCPUs (AMD EPYC), summing to 3.4 min.", "PBEsol+U single point, 2 runs (28 atoms, spin-polarised): 17 s (96 k-points) and 20 s (128 k-points) on 16 vCPUs (AMD EPYC).", "PBEsol+U search for the lowest filling of the orbitals (28 atoms, 4 k-points, spin-polarised, light settings): 12 s on 4 vCPUs (AMD EPYC).", "PBEsol+U relaxation (28 atoms, 36 k-points, spin-polarised, 7 steps): 21 s on 16 vCPUs (AMD EPYC).", "PBEsol+U single point with band energies, 2 runs (28 atoms, 96 k-points, spin-polarised): 26 s (bands at 3 k-points) and 42 s (bands at 40 k-points) on 16 vCPUs (AMD EPYC).", "PBEsol+U DFPT permittivity and Born charges with their ground state (28 atoms, 96 k-points, further k-points of its own for the field's response, spin-polarised): 4.5 min on 16 vCPUs (AMD EPYC).", "phono3py and FourPhonon, phonon Boltzmann transport with three-phonon scattering and randomly sampled four-phonon processes, after a fit of force constants to given forces (14 atoms, 490 three-phonon q-points): 3.1 min on 16 vCPUs (AMD EPYC).", "Together these used 40 vCPU-hours."]}}